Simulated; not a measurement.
{"molecule": "AlCl(NH2)2", "what": "The cross section and rate for the ionisation of diamidochloroaluminium by electrons, with its polarisability, in the gas", "formula": "H4AlClN2", "ligands": {"NH2": "amido"}, "about": "Each species is calculated as one molecule in vacuum, in its lowest form found. Molecules are chosen to fill series, and some have never been made.", "series": ["The ions of MCl(NH2)2, in the gas", "The ions of Al(NH2)2X, in the gas", "The ions of AlClX2, in the gas", "The ions of AlCl₃₋ₙ(NH2)ₙ, in the gas", "The ions of AlCl(NH2)ₙ, in the gas"], "method": {"structure": "The lowest form found of the neutral, a singlet, from starts that the learned potential OrbMol-v2 proposed. It was relaxed in ωB97X-D3(BJ), in PySCF.", "cross_section": "The binary-encounter-Bethe (BEB) model of Kim and Rudd (Phys. Rev. A 50, 3954), a formula with no fitted constant, on the binding and kinetic energies of Hartree–Fock orbitals from PySCF 2.15.1. Those are in def2-TZVP. The level with the largest share (100%) of the orbital that ωB97X-D3(BJ)'s ion lacks is moved to ωB97M-V's vertical ionisation energy, as is any that lies above that, and the others keep Hartree–Fock's energies, which are often too deep. The rates depend strongly on those levels, so they're rougher than the peak. It's the total over all the ions that a collision gives, but leaves out excitation followed by autoionisation. Orbitals of like energies are listed together. Atoms beyond Ne have that basis uncontracted, and SBKJC core potentials, after Huo and Kim (Chem. Phys. Lett. 319, 576). Ionisation from those cores is left out.", "on_G₀W₀'s_levels": "The same sum, on ωB97X-D3(BJ)'s orbitals in that basis, with their binding energies from PySCF's G₀W₀ (density-fitted, by analytic continuation), and with no level moved. Each estimates a band of the photoelectron spectrum, without spin–orbit coupling, though beyond about 20 eV a real band often breaks up into satellites. Levels that DFT puts deeper than 40 eV only keep DFT's energies, and are marked so. A level's make-up is Löwdin's, in the free atoms' orbitals.", "dipole_and_polarisability": "ωB97M-V without its VV10 term, in PySCF, with all electrons in x2c-TZVPPall and diffuse functions. The polarisability is the electronic part alone, from the dipole in small static fields."}, "checks_against_measurements": ["On 13 measured peak cross sections of main-group molecules (etchants, CO2 and halides of Si, Ga, Ge and Sn), BEB on Hartree–Fock's levels is off by a mean of 1.54 Å² (20.6%), and it misses the limits that were set beforehand (20% in values, 50% in their differences, and 85% of those with the right sign). Its mean signed error is -9.8%, and its largest is 3.71 Å². Its differences between related molecules are 38% off, and 10 of the 11 that are clearly not zero have the right sign. On those 13, BEB on G₀W₀'s levels is off by 22.7%, and misses the limits too. On 7 more (alcohols, oxides of nitrogen and C2H2), which are too few to judge, the two are off by 12.5% and 20.6%, or 16.1% and 19.5% with a rough value for SiMe4.", "The rates, and the cross sections away from the peak, aren't checked.", "On 240 measured photoelectron bands up to 20 eV, of 50 small closed-shell molecules with no metal (matched in order), G₀W₀ is off by a mean of 0.24 eV (1.6%) and at most 1.0 eV, which passes the limit of 3% that was set beforehand. On 58 measured first bands of closed shells, many with heavy atoms, G₀W₀ is off by a mean of 0.15 eV (1.3%) and at most 0.5 eV, which passes the limit of 3% that was set beforehand. Radicals' aren't checked.", "On 16 measured polarisabilities (of hydrides, halides, three metallocenes and OsO4), ωB97M-V is off by a mean of 0.31 Å³ (3.6%), which passes the limit of 6% that was set beforehand, as do its trends. It had no case like this one, so this counts as unchecked."], "vertical_ionisation_energy_eV": {"ωB97M-V": 9.77, "PBE0-D3(BJ)": 9.39, "r²SCAN-D4": 9.17, "B2GP-PLYP-D3(BJ)": 9.69, "CCSD(T)": 9.89}, "Hartree–Fock_orbitals_[binding_eV,kinetic_eV,electrons]": [[10.7, 39.7, 2, "moved to the ionisation energy"], [11.3, 35.2, 2], [12.3, 23.5, 2], [12.6, 22.4, 2], [13.8, 25.8, 2], [15.0, 39.0, 2], [16.8, 30.0, 2], [17.5, 34.7, 4], [28.9, 15.4, 2], [30.2, 48.4, 4], [422.5, 601.8, 4]], "BEB_cross_section_Å²": {"10 eV": 0.0272, "12 eV": 0.342, "15 eV": 1.54, "20 eV": 3.99, "30 eV": 7.42, "50 eV": 10.2, "70 eV": 10.8, "100 eV": 10.5, "200 eV": 8.22, "500 eV": 4.78, "1000 eV": 2.88}, "its_peak": {"eV": 72, "Å²": 10.8}, "BEB_rate_coefficient_for_Maxwellian_electrons_m³_per_s": {"kT = 2 eV": {"value": 2.4e-16, "with_the_methods'_highest_and_lowest_ionisation_energies": [2.3e-16, 3e-16]}, "kT = 3 eV": {"value": 2.1e-15, "with_the_methods'_highest_and_lowest_ionisation_energies": [2e-15, 2.3e-15]}, "kT = 5 eV": {"value": 1.4e-14, "with_the_methods'_highest_and_lowest_ionisation_energies": [1.4e-14, 1.5e-14]}, "kT = 10 eV": {"value": 7.5e-14, "with_the_methods'_highest_and_lowest_ionisation_energies": [7.4e-14, 7.7e-14]}}, "on_G₀W₀'s_levels": {"G₀W₀_levels_[binding_eV,kinetic_eV,electrons,make-up]": [[9.9, 40.9, 2, "99% N 2p"], [10.6, 35.6, 2, "79% N 2p"], [11.8, 24.1, 2, "93% Cl 3p"], [12.1, 22.2, 2, "84% Cl 3p"], [13.2, 26.9, 2, "75% Cl 3p"], [14.0, 39.9, 2, "76% N 2p"], [15.8, 29.1, 2, "60% N 2p"], [16.7, 35.3, 4, "65% N 2p, 32% H 1s"], [24.7, 16.6, 2, "81% Cl 3s"], [26.4, 48.7, 4, "60% N 2s, 27% H 1s"], [391.3, 601.4, 4, "100% N 1s", "DFT's"]], "BEB_cross_section_Å²": {"10 eV": 0.00565, "12 eV": 0.417, "15 eV": 1.88, "20 eV": 4.6, "30 eV": 8.31, "50 eV": 11.2, "70 eV": 11.8, "100 eV": 11.3, "200 eV": 8.84, "500 eV": 5.11, "1000 eV": 3.08}, "its_peak": {"eV": 70, "Å²": 11.8}, "BEB_rate_coefficient_for_Maxwellian_electrons_m³_per_s": {"kT = 2 eV": 2.8e-16, "kT = 3 eV": 2.4e-15, "kT = 5 eV": 1.6e-14, "kT = 10 eV": 8.4e-14}, "agreement": "Its first level, at 9.95 eV, is 2% above ωB97M-V's vertical ionisation energy. Its peak is 9% above that on Hartree–Fock's levels, and its rate at kT = 3 eV is 18% above theirs."}, "in_ωB97M-V": {"dipole_moment_D": 2.41, "mean_polarisability_Å³": 8.32}, "atoms_in_ωB97X-D3(BJ)_Å": "Al 0.000 0.000 0.000; Cl -0.342 -1.832 -0.963; N 1.489 0.867 -0.363; H 1.766 1.751 0.032; H 2.187 0.535 -1.009; N -1.220 0.585 1.128; H -1.175 1.446 1.648; H -2.070 0.088 1.339", "run_times": ["ωB97X-D3(BJ) relaxations of a neutral species, with its vibrations, and its single points in four functionals and with spin–orbit coupling, and its ions at that structure, its Hartree–Fock orbitals and its dipole in small fields, in PySCF (8 atoms): 254 s on 4 vCPUs (AMD EPYC).", "ωB97X-D3(BJ) single points of a neutral and its cation, with the neutral's Hartree–Fock orbitals and G0W0 levels, in PySCF (8 atoms): 38 s on 4 vCPUs (Intel Xeon)."]}